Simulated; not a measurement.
{"formula": "C22H14BrN3", "space_group": "Cc", "property": "electric field gradients and quadrupole couplings", "method": {"name": "r²SCAN+rVV10", "program": "dft", "known_error": "In our tests on 74 crystals, 83 quadrupole couplings of various elements lay typically 10% from the measured ones, and within 25% four times in five, though small ones can be far off."}, "notes": ["The gradients are for atoms at rest. Vzz is the tensor's principal value of largest size. A coupling is the size of eQVzz/h, for the isotope's tabulated quadrupole moment Q (Stone, IAEA, INDC(NDS)-0833, 2021). A site's number counts its element's sites in the structure's order.", "Our tests had no ²H, and no ¹⁴N in a molecule. Where water or a CH₃, NH₃ or NH₄ group turns, a measured coupling is an average, and can be far smaller.", "The remaining notes are on the crystal's structure and ground state.", "In a crystal of molecules, the gap in r²SCAN+rVV10 was typically 35 to 45% narrower than by G₀W₀ in our tests."], "caution": "Some of these results are doubtful; see the notes after them.", "structure": {"cell": {"a": 13.054, "b": 16.167, "c": 9.655, "beta": 125.07}, "sites": [["C", "4a", 0, 0.0074, 0], ["C", "4a", -0.0013, 0.0787, 0.5198], ["C", "4a", 0.0254, 0.3747, 0.7669], ["C", "4a", 0.0454, 0.4587, 0.7609], ["C", "4a", 0.0786, 0.1102, 0.2309], ["C", "4a", 0.0991, 0.3323, 0.919], ["C", "4a", 0.0978, 0.1185, 0.6678], ["C", "4a", 0.1043, 0.054, 0.1447], ["C", "4a", 0.1361, 0.4999, 0.4069], ["C", "4a", 0.1744, 0.1493, 0.3768], ["C", "4a", 0.1901, 0.3731, 0.0667], ["C", "4a", 0.1986, 0.3614, 0.6306], ["C", "4a", 0.2081, 0.459, 0.063], ["C", "4a", 0.2286, 0.0379, 0.2061], ["C", "4a", 0.2723, 0.327, 0.2295], ["C", "4a", 0.2971, 0.1309, 0.4365], ["C", "4a", 0.299, 0.4131, 0.7472], ["C", "4a", 0.3036, 0.4989, 0.7216], ["C", "4a", 0.3256, 0.0759, 0.353], ["C", "4a", 0.4041, 0.3621, 0.3246], ["C", "4a", 0.3959, 0.3724, 0.8969], ["C", "4a", 0.4031, 0.4537, 0.3525], ["H", "4a", -0.0178, 0.1224, 0.1848], ["H", "4a", 0.0879, 0.2662, 0.9239], ["H", "4a", 0.152, 0.4352, 0.397], ["H", "4a", 0.1541, 0.193, 0.4429], ["H", "4a", 0.2503, -0.0051, 0.1402], ["H", "4a", 0.236, 0.3324, 0.3076], ["H", "4a", 0.272, 0.2611, 0.2039], ["H", "4a", 0.3156, 0.2568, 0.8382], ["H", "4a", 0.4218, 0.063, 0.4008], ["H", "4a", 0.4414, 0.3511, 0.2493], ["H", "4a", 0.4658, 0.33, 0.4443], ["H", "4a", 0.4531, 0.1574, 0.1531], ["H", "4a", 0.471, 0.2599, 0.0013], ["H", "4a", 0.4909, -0.0082, 0.642], ["N", "4a", 0.1223, 0.3126, 0.5464], ["N", "4a", 0.1774, 0.1546, 0.7846], ["N", "4a", 0.3899, 0.2915, 0.9251], ["Br", "4a", 0.429, 0.1812, 0.6403]], "relaxed_in": "r²SCAN+rVV10", "starting_structure": "a measured one from the Crystallography Open Database"}, "values": {"sites": {"C1": {"Vzz_1e21_V_per_m2": 2.95, "asymmetry": 0.26}, "C2": {"Vzz_1e21_V_per_m2": 1.39, "asymmetry": 0.5}, "C3": {"Vzz_1e21_V_per_m2": 3.28, "asymmetry": 0.13}, "C4": {"Vzz_1e21_V_per_m2": 2.76, "asymmetry": 0.11}, "C5": {"Vzz_1e21_V_per_m2": 2.78, "asymmetry": 0.09}, "C6": {"Vzz_1e21_V_per_m2": 2.76, "asymmetry": 0.15}, "C7": {"Vzz_1e21_V_per_m2": -3.57, "asymmetry": 0.02}, "C8": {"Vzz_1e21_V_per_m2": 2.17, "asymmetry": 0.58}, "C9": {"Vzz_1e21_V_per_m2": 3.02, "asymmetry": 0.17}, "C10": {"Vzz_1e21_V_per_m2": 2.7, "asymmetry": 0.25}, "C11": {"Vzz_1e21_V_per_m2": 3.14, "asymmetry": 0.23}, "C12": {"Vzz_1e21_V_per_m2": -3.73, "asymmetry": 0.04}, "C13": {"Vzz_1e21_V_per_m2": 2.05, "asymmetry": 0.67}, "C14": {"Vzz_1e21_V_per_m2": 2.86, "asymmetry": 0.05}, "C15": {"Vzz_1e21_V_per_m2": -0.59, "asymmetry": 0.41}, "C16": {"Vzz_1e21_V_per_m2": -3.51, "asymmetry": 0.58}, "C17": {"Vzz_1e21_V_per_m2": 1.38, "asymmetry": 0.28}, "C18": {"Vzz_1e21_V_per_m2": 3.07, "asymmetry": 0.32}, "C19": {"Vzz_1e21_V_per_m2": 2.68, "asymmetry": 0.22}, "C20": {"Vzz_1e21_V_per_m2": -0.84, "asymmetry": 0.92}, "C21": {"Vzz_1e21_V_per_m2": 2.73, "asymmetry": 0.65}, "C22": {"Vzz_1e21_V_per_m2": 1.85, "asymmetry": 0.03}, "H1": {"Vzz_1e21_V_per_m2": 2.85, "asymmetry": 0.07, "isotope": "2H", "quadrupole_coupling_size_MHz": 0.197, "highest_NQR_line_MHz": 0.151}, "H2": {"Vzz_1e21_V_per_m2": 2.88, "asymmetry": 0.08, "isotope": "2H", "quadrupole_coupling_size_MHz": 0.199, "highest_NQR_line_MHz": 0.153}, "H3": {"Vzz_1e21_V_per_m2": 2.91, "asymmetry": 0.07, "isotope": "2H", "quadrupole_coupling_size_MHz": 0.201, "highest_NQR_line_MHz": 0.154}, "H4": {"Vzz_1e21_V_per_m2": 2.78, "asymmetry": 0.07, "isotope": "2H", "quadrupole_coupling_size_MHz": 0.192, "highest_NQR_line_MHz": 0.147}, "H5": {"Vzz_1e21_V_per_m2": 2.84, "asymmetry": 0.07, "isotope": "2H", "quadrupole_coupling_size_MHz": 0.196, "highest_NQR_line_MHz": 0.15}, "H6": {"Vzz_1e21_V_per_m2": 2.69, "asymmetry": 0.01, "isotope": "2H", "quadrupole_coupling_size_MHz": 0.186, "highest_NQR_line_MHz": 0.14}, "H7": {"Vzz_1e21_V_per_m2": 2.73, "asymmetry": 0.03, "isotope": "2H", "quadrupole_coupling_size_MHz": 0.189, "highest_NQR_line_MHz": 0.143}, "H8": {"Vzz_1e21_V_per_m2": 3.49, "asymmetry": 0.19, "isotope": "2H", "quadrupole_coupling_size_MHz": 0.241, "highest_NQR_line_MHz": 0.192}, "H9": {"Vzz_1e21_V_per_m2": 2.88, "asymmetry": 0.06, "isotope": "2H", "quadrupole_coupling_size_MHz": 0.199, "highest_NQR_line_MHz": 0.152}, "H10": {"Vzz_1e21_V_per_m2": 2.7, "asymmetry": 0.02, "isotope": "2H", "quadrupole_coupling_size_MHz": 0.187, "highest_NQR_line_MHz": 0.141}, "H11": {"Vzz_1e21_V_per_m2": 2.78, "asymmetry": 0.03, "isotope": "2H", "quadrupole_coupling_size_MHz": 0.192, "highest_NQR_line_MHz": 0.145}, "H12": {"Vzz_1e21_V_per_m2": 2.88, "asymmetry": 0.05, "isotope": "2H", "quadrupole_coupling_size_MHz": 0.199, "highest_NQR_line_MHz": 0.151}, "H13": {"Vzz_1e21_V_per_m2": 3.42, "asymmetry": 0.2, "isotope": "2H", "quadrupole_coupling_size_MHz": 0.236, "highest_NQR_line_MHz": 0.189}, "H14": {"Vzz_1e21_V_per_m2": 2.92, "asymmetry": 0.06, "isotope": "2H", "quadrupole_coupling_size_MHz": 0.202, "highest_NQR_line_MHz": 0.154}, "N1": {"Vzz_1e21_V_per_m2": -7.25, "asymmetry": 0.31, "isotope": "14N", "quadrupole_coupling_size_MHz": 3.58, "highest_NQR_line_MHz": 2.97}, "N2": {"Vzz_1e21_V_per_m2": -7.79, "asymmetry": 0.24, "isotope": "14N", "quadrupole_coupling_size_MHz": 3.85, "highest_NQR_line_MHz": 3.12}, "N3": {"Vzz_1e21_V_per_m2": -8.08, "asymmetry": 0.33, "isotope": "14N", "quadrupole_coupling_size_MHz": 4.0, "highest_NQR_line_MHz": 3.33}, "Br": {"Vzz_1e21_V_per_m2": 73.3, "asymmetry": 0.1, "Vzz_axis": "towards a neighbouring C", "isotope": "79Br", "quadrupole_coupling_size_MHz": 547, "highest_NQR_line_MHz": 274}}}, "ground_state": {"method": "r²SCAN+rVV10", "program": "dft", "energy_above_hull_meV_per_atom": 248, "magnetic_order": "none"}, "notes_on_the_results": {"notes": ["Among the atoms of Br, Vzz lies along 2 different directions.", "By Löwdin's projections, Br's p orbital along the axis of Vzz holds 1.20 electrons, and the two across it 1.94 each on average. These counts move charge from anions to cations, so they compare only between sites with like neighbours, and to about 0.03 electron. In our tests such counts followed large changes of a gradient, but not always those of about 10%.", "Where the asymmetry is near 1, Vzz's sign and axis say little."]}, "run_times": {"this_property": ["r²SCAN+rVV10 single point with electric field gradients (80 atoms, 60 k-points): 1.8 min on 16 vCPUs (Intel Xeon).", "r²SCAN+rVV10 single point (80 atoms, 60 k-points): 2.5 min on 16 vCPUs (Intel Xeon).", "Together these used 68 vCPU-minutes."]}}